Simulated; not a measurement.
{"formula": "Na2Mg(SO3)2·2H2O", "space_group": "P-1", "property": "large polarons", "method": {"name": "r²SCAN+rVV10, by Fröhlich's model and Feynman's solution of it, from the band masses, the Born charges and the vibrations at Γ, with the response to a field in r²SCAN", "program": "dft", "known_error": "In our tests on six simple semiconductors and halides, the electrons' coupling lay within 20% of the value that follows from measurements in five (listed by Devreese, arXiv:cond-mat/0004497) and was half of it in CuCl (whose measured phonon we took from memory), and holes, edges of d or f bands and compounds of Pb, Bi or Po weren't tested."}, "notes": ["Masses are in electron masses, at the polar phonons' energy from each band edge, and α is the Fröhlich coupling. The model leaves out short-range forces, which can trap a carrier whatever its α.", "Here k is in the reciprocal vectors of the cell that is given.", "The remaining notes are on the crystal's structure and ground state.", "The gap in r²SCAN+rVV10 is typically 20 to 30% too narrow, by our tests."], "caution": "Some of these results are doubtful; see the notes after them.", "structure": {"cell": {"a": 5.164, "b": 5.786, "c": 7.448, "alpha": 103.07, "beta": 109.42, "gamma": 106.35}, "sites": [["Na", "2i", 0.1571, 0.4933, 0.8228], ["Mg", "1a", 0, 0, 0], ["H", "2i", 0.2295, 0.2624, 0.3961], ["H", "2i", 0.3562, 0.4585, 0.2999], ["S", "2i", 0.424, 0.0962, 0.7572], ["O", "2i", 0.1792, 0.307, 0.2719], ["O", "2i", 0.2333, 0.7986, 0.14], ["O", "2i", 0.3434, 0.185, 0.9359], ["O", "2i", 0.3553, 0.2723, 0.6376]], "relaxed_in": "r²SCAN+rVV10", "starting_structure": "a calculated one from the Materials Project"}, "values": {"electron_frohlich_coupling": 3.56, "electron_polaron_binding_meV": 256, "electron_polaron_mass_m_e": 2.7, "hole_frohlich_coupling": 14.5, "hole_polaron_binding_meV": null, "hole_polaron_mass_m_e": null, "mean_longitudinal_polar_phonon_meV": 69}, "ground_state": {"method": "r²SCAN+rVV10", "program": "dft", "energy_above_hull_meV_per_atom": 55, "magnetic_order": "none"}, "notes_on_the_results": {"notes": ["ε∞ is 2.41 and ε₀ is 5.02, and 1/ε∞ − 1/ε₀, as a mean over directions, is 0.215. The longitudinal polar modes that screen most lie between 30 and 125 meV. One mean stands for them only roughly.", "Electrons, at the zone-boundary point k = (0, 0.5, 0): the conductivity mass is 1.1, and α uses ⟨√m⟩² = 1.2. Summed over the polar modes, α is 3.56, and with a mean phonon of 68 meV the length √(ħ/2mω) is 6.8 Å. The polaron is bound by 256 meV, and its mass is 2.7. By direction and band, the masses run from about 0.78 to 2.8 or more, so one mass stands for them only roughly.", "Holes, at a point near k = (−0.04, 0.24, 0.37): the conductivity mass is 17, and α uses ⟨√m⟩² = 20. Summed over the polar modes, α is 14.49, and with a mean phonon of 70 meV the length √(ħ/2mω) is 1.6 Å. The polaron is bound by 1750 meV, and its mass is 19000. With the band's anisotropy, the coupling is taken to add to the polaron's mass as α = 16.08 would in a round band. By direction and band, the masses run from about 11 to 49 or more, so one mass stands for them only roughly. The polaron's binding and mass count as no value, since so strongly coupled a carrier may well trap itself and hop, which a large polaron's model doesn't describe."]}, "run_times": {"this_property": ["r²SCAN+rVV10 finite-difference Γ-point phonons with their ground state (17 atoms, 60 k-points): 2.0 min on 16 vCPUs (AMD EPYC).", "r²SCAN DFPT permittivity and Born charges with their ground state (17 atoms, 60 k-points, further k-points of its own for the field's response): 10 s on 16 vCPUs (AMD EPYC).", "r²SCAN+rVV10 single point with band energies, 2 runs (17 atoms, 60 k-points): 10 s (bands at 189 k-points) and 13 s (bands at 393 k-points) on 16 vCPUs (AMD EPYC).", "r²SCAN+rVV10 single point with band energies (17 atoms, 60 k-points, bands at 1 k-point): 11 s on 4 vCPUs (AMD EPYC).", "Together these used 41 vCPU-minutes."]}}